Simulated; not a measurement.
{"formula": "FrNiBr3", "space_group": "P6_3/mmc", "property": "magnetic ordering temperature, exchange couplings and magnons", "method": {"name": "r²SCAN+U+rVV10 (U = 2.4 eV on Ni) fit to collinear orders' energies, with a classical Monte Carlo", "program": "The DFT code and UppASD 6.0.2", "known_error": "On oxides and fluorides with a U it was mostly too low, and came within a quarter of the measured ordering temperature for 7 of 9 in our first test but only 1 of 11 in a second, where it gave 0.1 to 2 times the measured one, and it was far too high for a ferromagnetic iodide."}, "notes": ["These values belong to the calculated collinear order, which may well not be the real one, and another order would have others.", "The couplings are from the energies of collinear orders, with the relaxed crystal held. 10 runs were made, in cells of up to 20 atoms. The k-meshes have 18 to 36 points.", "The Curie–Weiss temperature is much rougher than an ordering temperature, and can have the wrong sign where couplings compete.", "A coupling's neighbours are the number of such pairs that an atom of its first site has, on average.", "With the same couplings, quantum spins S would have mean-field and Curie–Weiss temperatures (S + 1)/S times as large as these classical ones.", "With a U the couplings and magnons may still be too strong. Classical spins order too low, which can hide that in the temperature.", "The values leave out spin–orbit coupling.", "The remaining notes are on the crystal's structure and ground state.", "Nearly all the compounds of Fr from which the hull is built are copies of like elements' compounds, so a missing competing phase is likelier than usual.", "In our tests on five chlorides and bromides, the gap in r²SCAN with a U was up to 1.5 eV too narrow.", "With spin–orbit coupling a gap in r²SCAN+U+rVV10 is usually too narrow, so it needn't be nearer the real one than the gap without.", "r²SCAN+U+rVV10 can choose the wrong magnetic order, or give one to a crystal that really has none."], "caution": "Some of these results are doubtful; see the notes after them.", "values": {"neel_temperature_K": null, "mean_field_temperature_K": null, "curie_weiss_temperature_K": -23, "model_keeps_the_order": null, "magnon_bandwidth_meV": null, "mean_spins_with_what_they_induce_μB": {"Ni": 2.0}, "chief_couplings": [{"pair": "Ni–Ni", "distance_Å": 3.12, "neighbours": 2, "spins": "opposed", "J_meV": -1.88}, {"pair": "Ni–Ni", "distance_Å": 7.55, "neighbours": 6, "spins": "67% opposed", "J_meV": -0.36}]}, "structure": {"cell": {"a": 7.554, "c": 6.245}, "sites": [["Fr", "2c", "1/3", "2/3", 0.25], ["Ni", "2a", 0, 0, 0], ["Br", "6h", 0.8442, 0.6884, 0.25]], "relaxed_in": "r²SCAN+U+rVV10 (U = 2.4 eV on Ni)", "starting_structure": "a guess, made by putting other elements into another crystal's structure, with its cell estimated from like compounds, by learned potentials and a fit to DFT's volumes"}, "ground_state": {"method": "r²SCAN+U+rVV10", "program": "dft", "energy_above_hull_meV_per_atom": 0, "magnetic_order": "antiferromagnetic"}, "notes_on_the_results": {"notes": ["They are fitted to E = −Σ J e·e over pairs of unit vectors, so a positive J favours parallel spins. There are 3 couplings, out to 7.6 Å, which take in those of longer bonds. Of the couplings, 1 is too small to tell from none, and taken as none. The fit misses the energies by 0.25 meV per spin, where those energies span 5.2 meV per spin. So large a misfit could hide weak couplings that matter, so the results are rough.", "All of one atom's couplings add up to: Ni +4.48 meV. In such a sum each counts as positive where it favours this order. In the model, parallel spins lie 5.2 meV per spin above this order, with the structure held.", "Cooled in UppASD, the model ends in a spiral or canted state, 0.18 meV per spin below this order. That gain is 7.5% of the cooled state's energy. In that state the Ni–Ni pairs at 7.55 Å that are parallel in this order have a mean cosine of −0.50, and the Ni–Ni pairs at 7.55 Å that are opposed in this order have a mean cosine of −0.50. The gain is under twice what the fit misses its own energies by, so it doesn't show which state is really lower.", "In a classical Monte Carlo (UppASD) the cooled state orders at 8.7 K, against 19 K in mean field. Since that state isn't the collinear order that was calculated, neither of its temperatures is given as a value."]}, "run_times": {"this_property": ["r²SCAN+U+rVV10 single point, 8 runs (spin-polarised): from 41 s (10 atoms, 36 k-points) to 2.1 min (20 atoms, 18 k-points) on 4 vCPUs, summing to 9.3 min.", "r²SCAN+U+rVV10 single point, 2 runs (20 atoms, 3×3×3 k-mesh, spin-polarised): 67 to 72 s each on 16 vCPUs (Intel Xeon).", "UppASD, classical Heisenberg Monte Carlo temperature scan with the model's ground state (4 spins and 16 couplings per cell, supercells of some thousands of spins): 18 s on 16 vCPUs (Intel Xeon).", "Together these used 79 vCPU-minutes."]}}